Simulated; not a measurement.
{"step": "CO* → C* + O*", "face": "Ru(10-15)", "about": "Part of a network of reactions for the thermal atomic layer deposition of Ru on itself. The slab was cut from the crystal at rev-vdW-DF2's lattice (a = 2.711, c = 4.276 Å), and is 7.2 Å thick, with its lowest 50% of atoms held. It has narrow (0001) terraces, between steps of both close-packed sorts. In rev-vdW-DF2's tests of this slab with Cl, CO and an adatom, a finer k-mesh than the energies' moved an energy of adsorption by up to 0.01 eV (0.6%), a wider cell (where the site was the same) by 0.01 eV (0.6%), and more held layers by 0.13 eV (7.0%), where the percentages are of those energies' mean size.", "method": "Plane-wave PAW DFT in our DFT code. rev-vdW-DF2 made the structures and vibrations, from starts that learned potentials proposed, and r²SCAN+rVV10, optB88-vdW and RPBE are single points on those structures. optB88-vdW is close kin to rev-vdW-DF2, so their agreement shows little, and RPBE has no dispersion, so it binds large fragments too weakly. A star marks what is adsorbed. Each fragment is alone in its cell on a clean face, where a film that grows is crowded and rough. Energies are electronic, with no zero-point energy unless they say so. The slab is Ru80, with its lowest 40 atoms held, in a cell of 1.35 nm² by 22.5 Å, with a dipole correction. Its k-mesh is 2×2 shifted for structures and 3×3 for energies, which are extrapolated from a Gaussian smearing of 0.2 eV. Each energy had a search for lower electronic states. rev-vdW-DF2's also tested for a magnet, and the other methods have spin only where it found one. Wavenumbers are with the slab held still, so by the reduced mass the stretch of a bond to one of its atoms is too low, by up to about half where that atom is much the lighter. Reactants and products are each at their lowest found, and apart, from runs that aren't among those timed here. Free molecules and solids were relaxed in rev-vdW-DF2 too, in cells and meshes of their own, and each method has one cutoff for them and the slab. Atoms count as bonded within 1.22 times the sum of their covalent radii plus 0.1 Å, and hollows of different stacking aren't told apart.", "search": "The learned potential PET-MAD began 18 scans and 40 guesses with the bonds half made, and refined the lowest, which it also tried at 24 other places. Another learned potential climbed from 32 copies of the lowest tops. DFT tried 1 of the lowest paths, and a lower one may exist. Moves between sites and conformers are taken to be faster than the step. One calculator jumped between all these structures, which is the likely cause of any warning on its trajectory's energy.", "known_errors": ["Against 15 barriers of small molecules on Ru, Rh, Ir and NiAl, derived from measurements (three are those of functionals that match molecular beams, one of them RPBE), the mean absolute error was 0.41 eV (46% of the mean size) in rev-vdW-DF2, 0.50 (55%) in r²SCAN+rVV10, 0.35 (39%) in optB88-vdW and 0.16 (18%) in RPBE. On average rev-vdW-DF2 put the 7 from the gas 0.56 eV (77%) too low, the 5 splittings on the surface 0.29 eV (31%) too low and the 3 recombinations 0.28 eV (22%) too high. In rev-vdW-DF2, 29 differences between them of over 0.2 eV (0.87 on average) were 58% off, and 86% had the right sign. So rev-vdW-DF2 missed our pass mark (0.2 eV and 25%, with differences under 50% off and 85% right in sign). RPBE met it. Trends between faces are barely tested. No measured case had a halogen, a precursor or a large ligand, or was on Mo or a silicide.", "A random 162 steps were searched again on PET-MAD alone, about three times as hard and from another seed. In rev-vdW-DF2 its top was over 0.1 eV lower (about 14% of a typical barrier) in 24, and that much higher in 11. Only 10 of the lower ones were converged saddles that lead to the products, and those were at most 0.5 eV lower.", "As a test of the program alone, VASP made r²SCAN+rVV10 single points on the same structures for 1099 steps of smaller fragments without spin. Its barriers differed from our DFT code's by a mean 0.004 eV (0.6% of their mean size), and by at most 0.03."], "outcome": "The top is a saddle that was converged on DFT's forces, with a negative curvature along its mode. DFT relaxations from its two sides gave the structures before and after it. Those could stop at 0.05 eV/Å, so either may be a shelf and no true minimum.", "top_above_the_reactants_eV": {"rev-vdW-DF2": 0.89, "r²SCAN+rVV10": 0.94, "optB88-vdW": 0.9, "RPBE": 0.93, "range": "0.05 eV, 5% of their mean size (0.05 eV without RPBE)"}, "top_above_the_free_molecule_eV": {"rev-vdW-DF2": -1.28, "r²SCAN+rVV10": -1.46, "optB88-vdW": -1.13, "RPBE": -0.49, "range": "0.97 eV, 89% of their mean size (0.33 eV without RPBE)", "signs": "agree"}, "reaction_energy_eV": {"rev-vdW-DF2": -0.33, "r²SCAN+rVV10": -0.4, "optB88-vdW": -0.28, "RPBE": -0.35, "range": "0.12 eV, 35% of their mean size (0.12 eV without RPBE)", "signs": "agree"}, "rates": {"about": "By transition-state theory, at kT/h over the highest in free energy of the top and the two sides, with no tunnelling, diffusion or count of equivalent paths. Where two fragments meet, a constant is per site, and is to be multiplied by both coverages. The adsorbate's atoms vibrate harmonically on a rigid slab, with imaginary modes and those under 50 cm⁻¹ raised to that, which understates the entropy of what is loosely bound.", "°C": [200, 300, 400], "forward": {"rev-vdW-DF2_zero_point_change_to_the_top_eV": -0.04, "rev-vdW-DF2_prefactor_over_the_top_at_300_°C_per_s": "4.3e+12", "log10_rate_constant_per_s": {"rev-vdW-DF2": [3.5, 5.1, 6.2], "r²SCAN+rVV10": [3.0, 4.7, 5.9], "optB88-vdW": [3.4, 5.0, 6.2], "RPBE": [3.1, 4.8, 6.0], "range": [0.5, 0.4, 0.3], "range_without_RPBE": [0.5, 0.4, 0.3]}}, "backward": {"rev-vdW-DF2_zero_point_change_to_the_top_eV": -0.01, "rev-vdW-DF2_prefactor_over_the_top_at_300_°C_per_s": "4.5e+12", "log10_rate_constant_per_s": {"rev-vdW-DF2": [-0.2, 2.0, 3.6], "r²SCAN+rVV10": [-1.5, 1.0, 2.7], "optB88-vdW": [0.1, 2.3, 3.9], "RPBE": [-0.9, 1.5, 3.2], "range": [1.6, 1.3, 1.2], "range_without_RPBE": [1.6, 1.3, 1.2]}}, "from_the_gas": {"about": "Of an ideal gas that is trapped at every collision, and then either leaves or takes this step, on 15 sites a nm².", "collisions_per_site_and_s_at_10_Pa": [15000.0, 14000.0, 13000.0], "log10_chance_per_collision": {"rev-vdW-DF2": [0.0, 0.0, 0.0], "r²SCAN+rVV10": [0.0, 0.0, 0.0], "optB88-vdW": [0.0, 0.0, 0.0], "RPBE": [0.0, -0.2, -0.5], "range": [0.0, 0.2, 0.5], "range_without_RPBE": [0.0, 0.0, 0.0]}}}, "in_rev-vdW-DF2": {"apart": {"CO*": "C to 3 Ru; O to 2 Ru", "C*": "C to 5 Ru", "O*": "O to 2 Ru"}, "along_the_path": {"before": {"eV_against_the_top_on_the_structures_mesh": -0.88, "parting_C1–O2_Å": 1.31, "bonded": "C to 3 Ru; O to 2 Ru"}, "top": {"eV_against_the_top_on_the_structures_mesh": 0.0, "parting_C1–O2_Å": 1.93, "bonded": "C to 3 Ru; O to 2 Ru"}, "after": {"eV_against_the_top_on_the_structures_mesh": -0.55, "parting_C1–O2_Å": 3.1, "bonded": "C to 3 Ru; O to 2 Ru"}}, "at_the_top": {"bonds_to_the_slab_Å": {"C1–Ru(s)": [1.96, 1.96, 1.96], "O2–Ru(s)": [1.99, 1.99]}, "bader_charge_e": -1.19, "bader_charges_e": {"C1": -0.42, "O2": -0.77}, "work_function_eV": {"clean": 4.87, "with_it": 5.02}, "d_band_centre_of_the_bonded_atoms_when_clean_eV": -1.45, "largest_move_of_a_slab_atom_Å": 0.11, "wavenumbers_cm-1": "385i 309 392 493 504 550", "structure_Å": "C1 0.00 0.00 -0.19; O2 1.55 0.17 0.95; Ru(s) 0.22 1.46 -1.48; Ru(s) 0.53 -1.38 -1.48; Ru(s) -1.90 -0.20 -0.65; Ru(s) 2.46 1.61 -0.08; Ru(s) 2.75 -1.04 -0.08"}}, "notes": ["No barrier was sought between the gas and its adsorbed state."], "run_times": ["a search for a fragment's poses with the learned potential PET-MAD (82 atoms): 158 s on 16 vCPUs (AMD EPYC).", "a search for a step's saddles with the learned potential PET-MAD (82 atoms): 488 s on 16 vCPUs (AMD EPYC).", "rev-vdW-DF2 search for a saddle and its ends in our DFT code, with the learned potential PET-MAD choosing the steps (82 atoms): 355 s on 16 vCPUs (AMD EPYC).", "rev-vdW-DF2 relaxation of a slab in our DFT code (80 atoms): 45 s on 16 vCPUs (AMD EPYC).", "rev-vdW-DF2 single point on a slab in our DFT code, with a search for lower electronic states, 3 runs (80 to 82 atoms): 29 to 416 s each on 16 vCPUs (AMD EPYC).", "r²SCAN+rVV10 single point on a slab in our DFT code, with a search for lower electronic states, 2 runs (80 to 82 atoms): 156 to 194 s each on 16 vCPUs (AMD EPYC).", "optB88-vdW single point on a slab in our DFT code, with a search for lower electronic states, 2 runs (80 to 82 atoms): 54 to 89 s each on 16 vCPUs (AMD EPYC).", "RPBE single point on a slab in our DFT code, with a search for lower electronic states, 2 runs (80 to 82 atoms): 37 to 41 s each on 16 vCPUs (AMD EPYC).", "searches for saddles and their ends with a learned potential, and not DFT (82 atoms): 21 s on one shared H100.", "rev-vdW-DF2 force constants of an adsorbate by finite differences in our DFT code (82 atoms): 192 s on 16 vCPUs (AMD EPYC)."]}